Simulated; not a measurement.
{"title": "C (adatom) + Si (top layer) → C (top layer) + Si (adatom), on Si(001)-2×1, with its path", "sort": "an adatom's exchange into the top layer", "process": "epitaxy on Si from the vapour, or its doping, pretreatment or contamination", "equation": "C (adatom) + Si (top layer) → C (top layer) + Si (adatom)", "surface": "Si(001)-2×1: rows of dimers, eight to a cell. It is clean. Before the step it holds one adatom, in the lowest place that was found outside the top layer. The displaced atom ends wherever the lowest path that was found leaves it, which needn't be its own lowest place.", "series": [{"series": "an adatom's exchange into the top layer, as the dopant changes (crystal: Si; face: (001)-2×1; cover: none)", "what_changes": "the dopant", "here": "C"}, {"series": "an adatom's exchange into the top layer, as the crystal changes (dopant: C; face: (001)-2×1; cover: none)", "what_changes": "the crystal", "here": "Si"}, {"series": "an adatom's exchange into the top layer, as the crystal changes (dopant: C; face: (001)-2×1; cover: none; strain: that of growth on Si)", "what_changes": "the crystal", "here": "Si"}, {"series": "an adatom's exchange into the top layer, as the strain changes (dopant: C; crystal: Si; face: (001)-2×1; cover: none)", "what_changes": "the strain", "here": "none"}, {"series": "an adatom's exchange into the top layer, as the top layers change (dopant: C; crystal: Si; face: (001)-2×1; cover: none)", "what_changes": "the top layers", "here": "the crystal's own"}], "method": {"slab": "The slab has 7 atomic layers, and was built at the bulk's r²SCAN+rVV10 lattice constants. Its lowest two layers are held, as is the underside's ending of H. The top's reconstruction and cover were chosen, and weren't tested against others. For this record DFT relaxed all but the 64 held atoms of the slab's 145 (Si₁₁₂CH₃₂), in a periodic cell of 15.37 by 15.37 Å at 90° (2.36 nm²) that is 22.5 Å high.", "dft": "Plane-wave PAW DFT in our DFT code, with a cutoff of 510 eV (around which the plane waves fade out), the single k-point (0.25, 0.25), Gaussian smearing of 0.02 eV and a dipole correction. Structures were converged on r²SCAN+rVV10's own forces, to 0.03 eV/Å unless a doubt says otherwise, by our optimiser, in which a learned potential only chooses the next point. Each energy is then a single point with a search for lower electronic states, magnetic ones included. The values in HSE06-D3(BJ), rev-vdW-DF2 and RPBE are such single points on r²SCAN+rVV10's structures, and not those methods' own minima or saddles. RPBE has no dispersion term, so can put a state that dispersion binds, as it does a large adsorbed molecule, far too high.", "search": "Paths were searched with the potential PET-MAD (PET-MAD-S 1.6, learned from r²SCAN without spin), with D3(BJ) added. It relaxed 32 chains of images to 8 given ends, and found 31 paths, repeats included. 3 of the lowest paths were then tried in DFT. The record gives one that runs downhill from the gas if there is one, and otherwise the lowest, preferring those without side reactions. Each saddle has a negative curvature in DFT, and was followed down on both sides. A lower path, or another reaction altogether, may exist.", "zero_point_terms": "They are harmonic, from the vibrations of 6 atoms at and around the reacting bonds, with all the others held. Each is for r²SCAN+rVV10's own states, and needn't suit a method whose value is between others.", "warnings": "The optimiser's points go through the program's interface for dynamics, which can warn of a trajectory's energy whenever the search jumps to an unrelated structure. A real change of electronic state at a given structure shows against its single point, and is then listed as a doubt."}, "known_errors": ["This sort of step hasn't been checked against measurements. Where 17 of our saddles' energies from the gas were set against experiments, mostly for small molecules on silicon and metals, r²SCAN+rVV10 was off by 0.38 eV on average (70% of their mean size), and too low in 16. On the same structures the error was 0.30 eV (55%) in rev-vdW-DF2, 0.28 eV (51%) in RPBE.", "In 94 random steps of this kind, a second search with two to four times the tries found a path more than 0.1 eV lower, or one with no barrier, in 6, where barriers averaged 1.0 eV. Six slower ones hadn't ended, and neither search can find a mechanism that wasn't among its routes.", "On our structures, mostly of non-metals, VASP's single points repeated 133 of r²SCAN+rVV10's barriers to 0.008 eV on average (1% of their mean size), and 159 reaction energies to 0.012 eV (1%). A finer k-mesh moved such values by under 0.01 eV on average (under 1%), and by 0.17 eV at most.", "Energies are electronic ones, extrapolated to no smearing, with no zero-point, thermal or entropy terms and no spin–orbit coupling. They hold for this slab and coverage, and the slab's size wasn't varied for this case."], "doubts": ["Some of these results are doubtful; see the notes after them."], "reacting_bonds": {"site_and_mechanism": "the C adatom takes a top Si atom's place, and pushes it out onto the surface"}, "outcome": "Two saddles were found on the path.", "values": [{"quantity": "barrier", "definition": "The energy of saddle 1 less that of the surface before the step. It's the path's largest rise from a minimum to a later saddle.", "eV": {"r²SCAN+rVV10": 1.02, "HSE06-D3(BJ)": 0.95, "rev-vdW-DF2": 0.88, "RPBE": 0.87}, "agreement": "The slab's 3 methods with dispersion span 0.14 eV, or 14% of r²SCAN+rVV10's value.", "zero_point_term_to_add_eV": {"r²SCAN+rVV10": -0.03}}, {"quantity": "reverse barrier", "definition": "The energy of saddle 1 less that of the path's end. It's the largest such rise on the way back from the path's end.", "eV": {"r²SCAN+rVV10": 1.45, "HSE06-D3(BJ)": 1.52, "rev-vdW-DF2": 1.4, "RPBE": 1.34}, "agreement": "The slab's 3 methods with dispersion span 0.12 eV, or 8% of r²SCAN+rVV10's value.", "zero_point_term_to_add_eV": {"r²SCAN+rVV10": -0.02}}, {"quantity": "reaction energy", "definition": "The energy of the path's end less that of the surface before the step. It's negative where the step releases energy. The product is the minimum in which this path ends, and may not be the lowest.", "eV": {"r²SCAN+rVV10": -0.43, "HSE06-D3(BJ)": -0.58, "rev-vdW-DF2": -0.53, "RPBE": -0.47}, "agreement": "The slab's 3 methods with dispersion agree on the sign, and span 0.15 eV, or 35% of r²SCAN+rVV10's value. RPBE, without dispersion, has the same sign as r²SCAN+rVV10.", "zero_point_term_to_add_eV": {"r²SCAN+rVV10": -0.01}}, {"quantity": "reaction energy to the lowest product found", "definition": "The same equation's energy, to the lowest product found, which DFT relaxed from a like state that this or another case had reached on the same face. This case's series take this value. In it Si11 is bonded to Si12, Si28 and Si16; C145 is bonded to Si27, Si23 and Si12.", "eV": {"r²SCAN+rVV10": -0.66, "HSE06-D3(BJ)": -0.67, "rev-vdW-DF2": -0.64, "RPBE": -0.62}, "agreement": "The slab's 3 methods with dispersion agree on the sign, and span 0.03 eV, or 5% of r²SCAN+rVV10's value. RPBE, without dispersion, has the same sign as r²SCAN+rVV10."}], "rate_constants": {"about": "log₁₀ of rates in s⁻¹ over one saddle at one site, by harmonic transition-state theory. Each takes its method's energies, and r²SCAN+rVV10's quantum vibrations of the atoms that the zero-point terms cover, with those under 50 cm⁻¹ raised to that. The spread is that of the methods with dispersion. It isn't the whole error, since tunnelling, other paths, anharmonic motion and the other atoms' entropy are left out. None is given where a barrier is too low for the theory, or from a molecule that the method binds by under 3kT. They haven't been checked against measurements, and aren't rates of growth or etching.", "tables": [{"of": "From the surface before the step over saddle 1.", "rates": [{"celsius": 400, "log10_per_second": {"r²SCAN+rVV10": 5.5, "HSE06-D3(BJ)": 6.0, "rev-vdW-DF2": 6.6, "RPBE": 6.7}, "spread_in_decades": 1.1}, {"celsius": 600, "log10_per_second": {"r²SCAN+rVV10": 7.3, "HSE06-D3(BJ)": 7.7, "rev-vdW-DF2": 8.1, "RPBE": 8.1}, "spread_in_decades": 0.8}, {"celsius": 800, "log10_per_second": {"r²SCAN+rVV10": 8.3, "HSE06-D3(BJ)": 8.7, "rev-vdW-DF2": 9.0, "RPBE": 9.1}, "spread_in_decades": 0.7}, {"celsius": 1000, "log10_per_second": {"r²SCAN+rVV10": 9.1, "HSE06-D3(BJ)": 9.4, "rev-vdW-DF2": 9.7, "RPBE": 9.7}, "spread_in_decades": 0.6}]}, {"of": "Backwards from the path's end over saddle 1.", "rates": [{"celsius": 400, "log10_per_second": {"r²SCAN+rVV10": 2.1, "HSE06-D3(BJ)": 1.5, "rev-vdW-DF2": 2.5, "RPBE": 2.9}, "spread_in_decades": 1.0}, {"celsius": 600, "log10_per_second": {"r²SCAN+rVV10": 4.6, "HSE06-D3(BJ)": 4.2, "rev-vdW-DF2": 4.9, "RPBE": 5.2}, "spread_in_decades": 0.7}, {"celsius": 800, "log10_per_second": {"r²SCAN+rVV10": 6.1, "HSE06-D3(BJ)": 5.8, "rev-vdW-DF2": 6.4, "RPBE": 6.7}, "spread_in_decades": 0.6}, {"celsius": 1000, "log10_per_second": {"r²SCAN+rVV10": 7.2, "HSE06-D3(BJ)": 6.9, "rev-vdW-DF2": 7.4, "RPBE": 7.7}, "spread_in_decades": 0.5}]}]}, "notes": ["HSE06-D3(BJ)'s values are less sure, since the program warned of the surface before the step, saddle 1, intermediate 1, saddle 2 and the path's end (dispersion reference change)."], "states": {"about": "All of these are r²SCAN+rVV10's, unless a key names another method. An atom's number is its place in the cell, and a bonded neighbour is any atom within about 1.3 times the sum of the covalent radii, which at a saddle can be a mere contact. Energies count from the surface before the step, with any arriving gas far away. An imaginary wavenumber is from DFT's curvature along a direction that the optimiser's model gave, so its size is a lower limit. Bader's charges are left out where their basins were doubtful, and on a slab with covalent bonds between like atoms, where their signs can mislead. Löwdin's are on another scale, and are too positive by the electrons that their orbitals miss, as their mean shows. A slab's gap and edges are those of the whole thin slab at its k-points, surface states and underside included, so they aren't the material's own. Those points omit Γ, so they can overstate even the slab's gap, and serve only to compare states. The dipole is the whole cell's, and is positive where its positive end is on top.", "in_order": [{"state": "the surface before the step", "is": "a minimum", "energy_eV": 0.0, "bonded_neighbours_Å": {"C145": "Si7 1.80, Si11 1.81, Si23 1.85", "Si7": "C145 1.80, Si8 2.41, Si19 2.48, Si23 2.49"}, "loewdin_charges_e": {"C145": -0.82, "Si7": 0.47, "mean of all atoms": 0.04}, "gap_eV": {"r²SCAN+rVV10": 0.46, "HSE06-D3(BJ)": 0.8}, "band_edges_from_the_vacuum_eV": {"r²SCAN+rVV10": {"highest_filled": -5.24, "lowest_empty": -4.78}, "HSE06-D3(BJ)": {"highest_filled": -5.39, "lowest_empty": -4.59}}, "dipole_e_Å": -0.3}, {"state": "the path's start", "is": "a minimum", "energy_eV": 0.0}, {"state": "saddle 1", "is": "a saddle", "energy_eV": 1.02, "imaginary_wavenumber_per_cm": 99, "bonded_neighbours_Å": {"C145": "Si7 1.75, Si23 1.81", "Si7": "C145 1.75, Si8 2.34, Si19 2.43"}, "loewdin_charges_e": {"C145": -0.61, "Si7": 0.52, "mean of all atoms": 0.04}, "gap_eV": {"r²SCAN+rVV10": 0.57, "HSE06-D3(BJ)": 0.94}, "dipole_e_Å": -0.39, "other_bonds_since_the_reactants": "Si11–C145 parted"}, {"state": "intermediate 1", "is": "a minimum", "energy_eV": -0.21, "bonded_neighbours_Å": {"C145": "Si7 1.74, Si19 1.88, Si23 1.88", "Si7": "C145 1.74, Si8 2.21, Si20 2.74, Si24 2.74"}, "loewdin_charges_e": {"C145": -0.9, "Si7": 0.64, "mean of all atoms": 0.04}, "gap_eV": {"r²SCAN+rVV10": 0.47, "HSE06-D3(BJ)": 0.81}, "dipole_e_Å": -0.25, "other_bonds_since_the_reactants": "Si7–Si20, Si7–Si24 and Si19–C145 formed, and Si11–C145 parted"}, {"state": "saddle 2", "is": "a saddle", "energy_eV": -0.02, "imaginary_wavenumber_per_cm": 28, "bonded_neighbours_Å": {"C145": "Si7 1.77, Si19 1.87, Si23 1.90", "Si7": "C145 1.77, Si8 2.46, Si11 2.88"}, "loewdin_charges_e": {"C145": -0.78, "Si7": 0.47, "mean of all atoms": 0.04}, "gap_eV": {"r²SCAN+rVV10": 0.41, "HSE06-D3(BJ)": 0.76}, "dipole_e_Å": -0.28, "other_bonds_since_the_reactants": "Si19–C145 formed, and Si7–Si19 and Si11–C145 parted"}, {"state": "the path's end", "is": "a minimum", "energy_eV": -0.43, "bonded_neighbours_Å": {"C145": "Si19 1.92, Si7 1.92, Si23 1.92, Si8 1.98", "Si7": "C145 1.92, Si8 2.39"}, "loewdin_charges_e": {"C145": -0.85, "Si7": 0.35, "mean of all atoms": 0.04}, "gap_eV": {"r²SCAN+rVV10": 0.4, "HSE06-D3(BJ)": 0.77}, "dipole_e_Å": -0.28, "other_bonds_since_the_reactants": "Si8–C145 and Si19–C145 formed, and Si7–Si19 and Si11–C145 parted"}]}, "structures": {"about": "Positions in Å of the reacting groups and the atoms that hold them, with the vacuum along +z. The slab is periodic in its plane, so two bonded atoms may be printed a cell apart. The minima and saddles are r²SCAN+rVV10's.", "the path's start": "Si7 8.72 4.11 15.04; Si8 11.09 3.84 15.35; Si11 8.56 7.41 15.10; Si19 7.81 2.09 13.91; Si23 7.71 5.77 13.47; C145 7.95 5.72 15.31", "saddle 1": "Si7 8.96 3.68 15.02; Si8 11.27 3.73 15.39; Si11 8.30 7.61 15.28; Si19 7.89 1.85 13.83; Si23 7.69 5.90 13.68; C145 7.64 4.83 15.14", "saddle 2": "Si7 9.01 4.61 15.79; Si8 11.35 3.98 15.37; Si11 8.37 7.35 15.17; Si19 7.79 2.13 13.81; Si23 7.80 5.52 13.64; C145 8.06 3.85 14.51", "the path's end": "Si7 8.52 4.49 16.25; Si8 10.35 3.93 14.83; Si11 8.38 7.41 15.14; Si19 7.88 2.16 13.75; Si23 7.90 5.54 13.62; C145 8.41 3.88 14.43"}, "notes_on_the_results": {"doubts": ["The program warned of the lowest product in HSE06-D3(BJ) (dispersion reference change)."]}, "run_times": ["relaxations with the learned potential PET-MAD and D3(BJ), 5 runs (145 atoms): 61 to 350 s each on 8 vCPUs (AMD EPYC, Intel Xeon).", "r²SCAN+rVV10 relaxation in our DFT code, with the learned potential PET-MAD choosing the steps, 8 runs (145 atoms): 56 to 219 s each on 16 vCPUs (AMD EPYC, Intel Xeon).", "r²SCAN+rVV10 single point in our DFT code, with a search for lower electronic states, 30 runs (145 atoms): 113 to 565 s each on 16 vCPUs (AMD EPYC, Intel Xeon).", "search for the step's paths with the learned potential PET-MAD and D3(BJ) (145 atoms): 3,619 s on 16 vCPUs (AMD EPYC).", "r²SCAN+rVV10 search for saddles and their ends in our DFT code, with the learned potential PET-MAD choosing the steps, 2 runs (145 atoms): 3,668 to 19,888 s each on 16 vCPUs (AMD EPYC).", "rev-vdW-DF2 single point in our DFT code, with a search for lower electronic states, 2 runs (145 atoms): 62 to 76 s each on 16 vCPUs (AMD EPYC).", "RPBE single point in our DFT code, with a search for lower electronic states, 2 runs (145 atoms): 47 to 120 s each on 16 vCPUs (AMD EPYC).", "HSE06-D3(BJ) single point in our DFT code, with a search for lower electronic states (145 atoms): 22 s on one H100.", "HSE06-D3(BJ) single point in our DFT code, with a search for lower electronic states (145 atoms): 21 s on one H200.", "rev-vdW-DF2 single points on 4 structures in our DFT code, with a search for lower electronic states (145 atoms): 444 s on 16 vCPUs (AMD EPYC).", "RPBE single points on 4 structures in our DFT code, with a search for lower electronic states (145 atoms): 365 s on 16 vCPUs (AMD EPYC).", "HSE06-D3(BJ) single points on 4 structures in our DFT code, with a search for lower electronic states (145 atoms): 89 s on one H200.", "r²SCAN+rVV10 force constants by finite differences in our DFT code, 5 runs (145 atoms): 392 to 615 s each on 16 vCPUs (AMD EPYC, Intel Xeon)."]}